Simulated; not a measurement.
{"material": "amorphous SiO₂/largely crystalline HfO₂ with an oxide layer of 75% Ag and 25% Sr", "family": "dipole layers between amorphous silica and largely crystalline hafnia", "design": {"dopant": "Ag", "codopant": "Sr", "share": 25}, "added_cations_1e14_per_cm2": {"Ag": 5.44, "Sr": 1.81}, "method": "Learned potentials made this structure. NEP89 quenched the two films, and PET-MAD relaxed them, and then, with every mass set to 25 u, melted the middle of the stack at 5000 K, held it at 3200 K for 4.5 ps, cooled it to 1400 K in 9 ps and then to 100 K, and relaxed it. r²SCAN at 500 eV (PAW, Γ point, dipole correction) then relaxed it for up to 12 steps, towards 0.12 eV/Å. Atoms tagged 0 stayed where the potentials put them, and those tagged 2 moved as one body. The undoped stacks' and crystalline oxides' values were calculated beforehand in the DFT code, with the same PAW files. A threshold shift is the vacuum step of a blank, which is the same stack with a layer of HfO₂, less this stack's.", "check_against_measurements": "This method missed its check: for six elements, differences between mean shifts were 0.32 V off, where 0.25 was allowed and predicting no change gives 0.44. That supports a large change's direction, and not its size. The other quantities are unchecked. No measured shift was compared for Ag. Measured with Sr alone, in other stacks: the most negative of five caps of unknown dose (Kirsch et al., Applied Physics Letters, 2008), whose shifts were 0.25 to 0.6 V in size (Sivasubramani et al., VLSI Symposium 2007).", "limits": "There is no silicon channel, gate metal or fixed charge, and the layer was put at the interface by hand. The potentials have no explicit long-range electrostatics. PET-MAD's energies favour large dipoles more than r²SCAN's do, so it probably exaggerates differences between layers. The slab's free faces can set its gap. The melt's height is fixed by an assumed volume for each oxide, which the added thickness mostly repeats.", "note": "This is one small glass. Its step scatters from glass to glass by 0.6 to 1.2 V, depending on the layer, so only the mean of many is a prediction. A state's shares are as the DFT code divides it among the atoms, and another division would give other shares.", "zero_of_the_shifts": "The blank only adds HfO₂ to HfO₂, which should shift nothing, yet its vacuum step lies 0.26 ± 0.05 V from that of the stack with no layer, for an unknown cause. So the zero of these shifts is unsure by about that much, and those from the blank were mostly more negative than the measured ones.", "threshold_shift_of_all_cells_V": {"mean": -1.051, "standard_error": 0.075, "cells": 123, "mean_from_the_stack_with_no_layer": -0.787}, "r2SCAN": {"vacuum_step_hafnia_less_silica_eV": -0.989, "slab_gap_eV": 2.017, "highest_filled_state_shares": {"O": 0.34, "Si": 0.02, "Hf": 0.01, "Sr": 0.0, "Ag": 0.63}, "lowest_empty_state_shares": {"O": 0.36, "Si": 0.02, "Hf": 0.04, "Sr": 0.01, "Ag": 0.58}, "threshold_shift_V": 0.442, "largest_force_left_eV_per_angstrom": 0.079, "dopants": {"Ag": {"effective_coordination_number": 2.78, "oxygen_bond_angstrom": 2.259, "share_of_its_oxygens_on_Si": 0.47, "share_of_its_oxygens_on_Hf": 0.8}, "Sr": {"effective_coordination_number": 4.49, "oxygen_bond_angstrom": 2.501, "share_of_its_oxygens_on_Si": 0.0, "share_of_its_oxygens_on_Hf": 1.0}}, "Si_O_Si_bridges": 42, "oxygens_on_one_Si": 12, "O_O_bonds": 0}, "structure_from_the_learned_potentials": {"cell_angstrom": [10.5, 10.5, 29.0], "elements": "O O Si Si O O O O O Si O O O Si Si Si O O Si O Si O O Si O Si O Si O O O O O O O Si Si O Si O Si Si Si O O O Si Si O Si O O O O Si O O Si O O O O O O Si O O O O O Si O Hf O O O O Hf Hf Hf O O O O O Hf O Hf O Hf O O O O Hf Hf O O Hf O O O Hf Hf Hf O O O O Hf O O Hf O O Hf Hf O O O O O O O O Hf O Hf O O O O Hf O O O Hf Hf O Hf O O Hf O Sr O Ag Ag Ag Ag O Ag O Ag Sr O O", "tags": "0101110001010011111010110011101101100000001000010100000110111011010100112212122211112121211122221212111212221122211211221221111211121221222112121111111111111", "positions_angstrom": [[4.548, 9.423, 6.396], [9.856, 3.445, 9.49], [1.286, 8.733, 9.005], [0.692, 2.586, 9.851], [2.083, 10.442, 12.739], [3.248, 0.643, 10.461], [8.358, 1.677, 8.566], [8.595, 7.397, 7.859], [8.01, 4.345, 7.671], [4.744, 6.29, 10.346], [7.079, 8.586, 5.906], [0.736, 1.511, 11.076], [4.397, 6.359, 8.782], [4.321, 5.8, 7.286], [5.529, 8.581, 12.189], [1.843, 0.276, 11.223], [8.887, 8.646, 10.258], [6.589, 3.06, 12.042], [9.426, 5.868, 11.827], [0.946, 1.65, 8.548], [9.368, 7.367, 9.317], [2.76, 8.645, 8.317], [5.853, 1.281, 9.785], [3.309, 3.294, 14.317], [8.089, 6.135, 5.68], [7.242, 4.876, 6.326], [4.836, 7.796, 10.92], [4.275, 1.711, 9.854], [5.44, 10.191, 12.071], [6.336, 0.711, 5.424], [4.863, 8.076, 13.554], [3.46, 5.553, 11.018], [6.229, 2.314, 7.463], [7.083, 8.119, 12.114], [2.736, 3.874, 12.846], [0.662, 1.818, 6.937], [0.393, 9.435, 6.33], [3.767, 2.085, 8.398], [6.037, 2.273, 5.866], [2.039, 2.406, 6.361], [8.977, 3.139, 8.135], [6.831, 1.205, 8.464], [8.582, 0.3, 14.156], [0.237, 0.528, 6.031], [6.647, 10.227, 7.843], [4.456, 2.57, 5.725], [3.451, 2.866, 6.98], [8.602, 8.582, 11.888], [1.895, 8.942, 5.888], [3.023, 4.038, 11.26], [9.952, 2.892, 6.852], [6.951, 3.549, 5.354], [3.434, 4.455, 7.262], [9.718, 8.455, 5.737], [8.378, 7.651, 6.272], [4.211, 2.954, 10.914], [1.818, 3.683, 10.24], [3.227, 8.516, 6.743], [8.863, 9.894, 12.796], [0.177, 5.039, 12.463], [7.137, 1.044, 14.023], [3.613, 6.975, 6.416], [5.56, 5.277, 13.072], [6.077, 5.365, 10.563], [6.135, 9.835, 6.345], [9.124, 6.032, 10.224], [0.512, 7.299, 9.181], [9.57, 7.382, 12.413], [0.296, 9.447, 7.943], [5.799, 5.492, 6.72], [6.545, 4.674, 11.978], [1.304, 9.471, 10.418], [1.415, 10.466, 22.116], [5.25, 8.721, 21.637], [6.413, 8.911, 17.855], [0.046, 10.47, 23.589], [6.682, 10.425, 20.007], [9.252, 1.716, 23.217], [1.414, 6.967, 22.115], [9.252, 8.715, 23.219], [1.826, 3.381, 15.026], [6.178, 7.022, 19.851], [4.434, 6.96, 16.572], [6.202, 5.108, 17.825], [5.295, 6.97, 23.595], [6.6, 6.948, 17.178], [8.107, 10.466, 23.645], [2.805, 6.864, 17.754], [2.527, 1.716, 21.833], [10.388, 7.223, 16.61], [3.473, 5.78, 19.163], [1.48, 0.083, 20.052], [0.047, 6.969, 23.59], [8.106, 3.467, 23.644], [3.999, 8.715, 23.22], [6.663, 6.967, 22.121], [6.72, 3.45, 20.03], [10.499, 5.222, 21.632], [5.746, 1.713, 19.41], [7.775, 1.717, 21.833], [2.68, 6.44, 14.035], [4.203, 0.402, 19.482], [4.743, 6.331, 14.573], [1.414, 3.467, 22.116], [1.191, 9.663, 18.265], [8.106, 6.966, 23.646], [5.295, 10.468, 23.594], [7.775, 5.218, 21.832], [10.001, 6.165, 14.949], [2.543, 1.769, 19.4], [7.777, 8.716, 21.833], [5.295, 3.468, 23.595], [3.999, 5.216, 23.221], [8.486, 9.994, 15.578], [1.343, 3.224, 19.986], [4.0, 1.715, 23.222], [5.141, 9.034, 19.42], [0.838, 7.527, 18.529], [0.0, 8.721, 21.633], [5.249, 5.221, 21.638], [8.09, 5.094, 12.348], [0.046, 3.468, 23.588], [2.854, 3.467, 23.644], [1.882, 1.01, 17.696], [8.612, 6.954, 17.515], [5.224, 4.973, 19.514], [4.216, 3.075, 19.196], [6.664, 10.466, 22.122], [3.272, 8.676, 18.55], [9.094, 1.837, 17.623], [6.664, 6.546, 15.289], [2.854, 10.466, 23.644], [1.194, 5.272, 14.402], [10.499, 1.721, 21.631], [2.528, 8.717, 21.829], [6.428, 1.387, 17.592], [9.251, 5.216, 23.218], [6.663, 3.467, 22.121], [5.248, 1.722, 21.637], [5.691, 1.482, 12.84], [0.923, 8.904, 16.326], [2.854, 6.966, 23.643], [8.112, 0.191, 17.406], [2.527, 5.217, 21.831], [8.998, 7.909, 19.716], [4.236, 4.322, 15.156], [0.379, 2.139, 16.309], [1.055, 10.268, 14.667], [10.027, 3.04, 13.069], [2.357, 8.345, 13.117], [9.634, 9.747, 18.4], [8.105, 4.938, 14.751], [4.16, 1.961, 14.005], [5.707, 3.178, 16.462], [9.446, 2.971, 19.658], [1.478, 5.931, 16.479], [9.789, 1.356, 14.259]]}, "structure_after_r2SCAN": {"cell_angstrom": [10.5, 10.5, 29.0], "elements": "O O Si Si O O O O O Si O O O Si Si Si O O Si O Si O O Si O Si O Si O O O O O O O Si Si O Si O Si Si Si O O O Si Si O Si O O O O Si O O Si O O O O O O Si O O O O O Si O Hf O O O O Hf Hf Hf O O O O O Hf O Hf O Hf O O O O Hf Hf O O Hf O O O Hf Hf Hf O O O O Hf O O Hf O O Hf Hf O O O O O O O O Hf O Hf O O O O Hf O O O Hf Hf O Hf O O Hf O Sr O Ag Ag Ag Ag O Ag O Ag Sr O O", "tags": "0101110001010011111010110011101101100000001000010100000110111011010100112212122211112121211122221212111212221122211211221221111211121221222112121111111111111", "positions_angstrom": [[4.548, 9.423, 6.396], [9.856, 3.426, 9.495], [1.286, 8.733, 9.005], [0.687, 2.559, 9.862], [2.056, 10.393, 12.769], [3.238, 0.62, 10.481], [8.358, 1.677, 8.566], [8.595, 7.397, 7.859], [8.01, 4.345, 7.671], [4.758, 6.229, 10.338], [7.079, 8.586, 5.906], [0.73, 1.483, 11.085], [4.397, 6.359, 8.782], [4.321, 5.8, 7.286], [5.56, 8.471, 12.209], [1.832, 0.241, 11.255], [8.871, 8.611, 10.241], [6.692, 2.974, 11.918], [9.424, 5.816, 11.805], [0.946, 1.65, 8.548], [9.37, 7.339, 9.312], [2.76, 8.645, 8.317], [5.839, 1.251, 9.783], [3.292, 3.118, 14.266], [8.089, 6.135, 5.68], [7.242, 4.876, 6.326], [4.853, 7.719, 10.937], [4.255, 1.678, 9.849], [5.484, 10.079, 12.064], [6.336, 0.711, 5.424], [4.909, 7.936, 13.575], [3.47, 5.49, 10.998], [6.229, 2.314, 7.463], [7.11, 8.001, 12.125], [2.696, 3.795, 12.834], [0.662, 1.818, 6.937], [0.393, 9.435, 6.33], [3.767, 2.085, 8.398], [6.037, 2.273, 5.866], [2.039, 2.406, 6.361], [8.977, 3.139, 8.135], [6.831, 1.205, 8.464], [8.55, 0.239, 14.086], [0.237, 0.528, 6.031], [6.647, 10.227, 7.843], [4.456, 2.57, 5.725], [3.451, 2.866, 6.98], [8.606, 8.515, 11.866], [1.895, 8.942, 5.888], [3.028, 3.984, 11.257], [9.952, 2.892, 6.852], [6.951, 3.549, 5.354], [3.434, 4.455, 7.262], [9.718, 8.455, 5.737], [8.378, 7.651, 6.272], [4.229, 2.905, 10.934], [1.839, 3.632, 10.223], [3.227, 8.516, 6.743], [8.829, 9.868, 12.713], [0.163, 4.932, 12.387], [7.127, 1.034, 13.962], [3.613, 6.975, 6.416], [5.498, 5.097, 12.98], [6.09, 5.293, 10.505], [6.135, 9.835, 6.345], [9.123, 5.995, 10.2], [0.512, 7.299, 9.181], [9.603, 7.333, 12.38], [0.296, 9.447, 7.943], [5.799, 5.492, 6.72], [6.569, 4.588, 11.913], [1.294, 9.463, 10.417], [1.352, 10.075, 22.067], [5.187, 8.33, 21.588], [6.404, 8.548, 17.817], [-0.017, 10.079, 23.54], [6.635, 10.049, 19.964], [9.189, 1.325, 23.168], [1.351, 6.575, 22.066], [9.189, 8.324, 23.17], [1.81, 3.147, 14.971], [6.134, 6.644, 19.796], [4.427, 6.673, 16.535], [6.17, 4.739, 17.777], [5.232, 6.578, 23.546], [6.572, 6.581, 17.139], [8.044, 10.075, 23.596], [2.78, 6.519, 17.688], [2.464, 1.325, 21.784], [10.354, 6.928, 16.551], [3.445, 5.407, 19.072], [1.43, -0.301, 19.993], [-0.016, 6.578, 23.541], [8.043, 3.076, 23.594], [3.936, 8.324, 23.171], [6.6, 6.576, 22.072], [6.668, 3.068, 19.983], [10.436, 4.831, 21.583], [5.7, 1.334, 19.362], [7.712, 1.326, 21.784], [2.659, 6.326, 14.016], [4.164, 0.024, 19.431], [4.74, 6.143, 14.517], [1.351, 3.076, 22.067], [1.187, 9.327, 18.191], [8.043, 6.574, 23.597], [5.232, 10.077, 23.545], [7.712, 4.826, 21.783], [9.989, 5.946, 14.85], [2.507, 1.4, 19.357], [7.714, 8.325, 21.784], [5.232, 3.077, 23.546], [3.936, 4.825, 23.172], [8.429, 9.846, 15.447], [1.297, 2.843, 19.942], [3.936, 1.324, 23.173], [5.109, 8.66, 19.359], [0.811, 7.192, 18.458], [-0.063, 8.33, 21.584], [5.186, 4.83, 21.589], [8.07, 5.089, 12.344], [-0.017, 3.077, 23.539], [2.791, 3.076, 23.594], [1.856, 0.674, 17.644], [8.585, 6.606, 17.452], [5.183, 4.588, 19.456], [4.175, 2.7, 19.134], [6.601, 10.074, 22.073], [3.235, 8.326, 18.482], [9.101, 1.529, 17.546], [6.664, 6.205, 15.246], [2.792, 10.075, 23.595], [1.21, 5.086, 14.324], [10.436, 1.33, 21.582], [2.465, 8.326, 21.78], [6.409, 1.055, 17.548], [9.188, 4.825, 23.169], [6.6, 3.076, 22.072], [5.185, 1.331, 21.588], [5.721, 1.417, 12.71], [0.881, 8.606, 16.24], [2.79, 6.575, 23.594], [8.099, -0.103, 17.316], [2.464, 4.826, 21.782], [8.926, 7.621, 19.641], [4.215, 4.138, 15.114], [0.326, 2.115, 16.316], [1.024, 10.239, 14.76], [9.941, 2.963, 13.042], [2.378, 8.33, 13.279], [9.598, 9.403, 18.284], [8.146, 4.569, 14.765], [4.174, 1.831, 13.872], [5.768, 2.86, 16.316], [9.412, 2.628, 19.624], [1.44, 5.625, 16.404], [9.772, 1.272, 14.224]]}, "run_times": ["melt and quench of 2 cells with the learned potential PET-MAD, 64 runs (157 atoms): 2,708 to 5,599 s each on 4 vCPUs (AMD EPYC, Intel Xeon).", "r²SCAN relaxation, 125 runs (157 atoms): 108 to 845 s each on 16 vCPUs (AMD EPYC, Intel Xeon).", "HSE06 single point, 4 runs (157 atoms): 424 to 968 s each on 16 vCPUs (AMD EPYC, Intel Xeon)."]}